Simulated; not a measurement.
{"material": "amorphous Si₅₈Mg₄₂ oxynitride with 26% N", "nominal_atomic_percent": {"Mg": 17.51, "N": 15.16, "O": 43.14, "Si": 24.18}, "how_its_cells_were_made": "The learned potential PET-MAD-S 1.6 cooled 6 melts of about 101 atoms (starting temperature 3800 to 4100 K) at 83 to 90 K/ps, with its pressure corrected to DFT's, to 45% of their starting temperature, and then to 300 K in a few ps. VASP, in r²SCAN+rVV10 without spin, then relaxed each glass's atoms and volume at 0 K. Springs kept the hot anions from pairing. So fast a quench leaves more disorder than a real glass has, and the composition may really crystallise or unmix.", "cell": "Number 1 of 6. One cell's values scatter about the glass's.", "atoms_in_the_cell": {"Mg": 18, "N": 16, "O": 44, "Si": 25}, "structure": {"method": "A learned potential's quench, last relaxed in r²SCAN+rVV10 by our DFT code.", "cubic_cell_side_angstrom": 10.717, "positions_angstrom": {"Mg": [[9.16, 10.58, 9.1], [4.73, 3.8, 3.77], [9.65, 5.19, 2.07], [8.03, 4.68, 8.46], [1.5, 9.13, 4.73], [0.26, 5.67, 6.05], [2.07, 2.63, 1.24], [5.18, 8.75, 1.37], [7.4, 10.72, 0.95], [7.8, 5.92, 4.86], [6.46, 5.77, 1.22], [6.49, 3.7, 6.41], [0.33, 8.81, 10.66], [6.88, 3.31, 10.52], [9.15, 0.0, 3.96], [1.33, 5.41, 10.34], [0.21, 3.06, 3.95], [1.23, 0.69, 7.8]], "N": [[5.98, 1.25, 10.2], [5.53, 0.06, 1.79], [1.02, 6.96, 4.49], [2.07, 5.14, 6.91], [9.19, 9.31, 7.48], [4.18, 6.33, 6.45], [9.34, 6.92, 5.78], [7.45, 0.56, 7.93], [9.05, 6.94, 3.08], [0.32, 3.31, 6.15], [4.35, 3.52, 5.95], [4.39, 7.29, 0.29], [10.22, 1.66, 8.31], [0.63, 4.04, 9.02], [3.08, 0.89, 0.73], [5.33, 4.74, 10.45]], "O": [[1.62, 7.39, 10.71], [0.71, 4.76, 2.89], [10.18, 5.85, 0.25], [2.46, 2.43, 7.74], [9.31, 1.04, 5.89], [4.87, 5.05, 2.31], [6.77, 7.68, 1.61], [3.07, 8.99, 1.6], [9.02, 6.54, 8.44], [2.45, 10.57, 3.4], [8.11, 9.67, 2.59], [2.03, 2.4, 3.3], [9.16, 0.36, 0.3], [2.57, 6.64, 2.3], [2.71, 4.33, 0.71], [7.42, 3.86, 1.75], [10.33, 9.16, 4.26], [2.79, 8.01, 7.94], [0.78, 10.35, 1.26], [7.12, 1.64, 3.43], [3.27, 5.76, 9.11], [5.97, 8.35, 6.49], [8.78, 3.37, 9.89], [5.62, 6.88, 8.63], [2.96, 5.01, 4.28], [8.47, 3.51, 6.81], [9.23, 8.29, 10.4], [9.11, 3.73, 3.64], [0.99, 9.78, 9.05], [4.83, 1.28, 7.53], [10.1, 1.29, 2.75], [6.66, 4.09, 4.34], [4.52, 1.69, 3.73], [4.73, 2.72, 1.38], [5.47, 10.14, 4.39], [2.92, 1.19, 5.63], [7.68, 5.88, 10.39], [6.86, 7.83, 4.15], [0.25, 2.19, 0.36], [6.45, 3.16, 8.36], [0.42, 7.5, 7.6], [6.8, 5.71, 6.6], [7.74, 10.0, 5.33], [1.5, 9.82, 6.55]], "Si": [[9.03, 6.7, 10.16], [4.32, 4.28, 0.99], [2.98, 6.44, 7.68], [1.38, 8.81, 7.8], [6.21, 1.53, 8.5], [2.93, 1.31, 4.03], [10.35, 0.9, 1.22], [9.68, 2.42, 6.81], [4.74, 6.17, 9.82], [1.77, 5.86, 3.44], [5.71, 6.82, 7.02], [2.4, 10.45, 1.67], [9.49, 7.69, 7.3], [10.27, 2.85, 9.57], [7.84, 8.08, 2.74], [2.89, 7.46, 0.95], [8.36, 10.57, 6.75], [6.45, 9.05, 5.13], [3.43, 4.93, 5.85], [7.61, 3.29, 3.25], [4.77, 1.2, 0.68], [1.31, 3.68, 7.54], [5.76, 0.66, 3.34], [10.09, 7.54, 4.34], [3.75, 2.14, 6.73]]}}, "density": {"method": "The volume that VASP's r²SCAN+rVV10 gave after the learned potential's quench.", "known_error": "It was 4% from the measured density (root mean square) in 45 oxide glasses and dense films.", "g_per_cm3": 2.79}, "thermal_conductivity": {"method": "Calculated by the harmonic theory of Allen and Feldman, in r²SCAN+rVV10 without spin, by our plane-wave PAW DFT code. That relaxed the cell's atoms again at its volume, to 0.003 eV/Å, and found its force constants by perturbation theory, at 500 eV and Γ. They were interpolated to 4×4×4 wavevectors, with the long-ranged forces of the Born charges. A mode's diffusivity sums its couplings to the others by the heat flux, and we gave that sum's delta function a Gaussian's standard deviation of 1.4 meV, which is four spacings of the lower half of the modes. The modes have Bose–Einstein statistics, and the structure is frozen at every temperature. Anharmonicity, the long free paths of sound waves, any electrons' heat and a film's interfaces are left out.", "known_error": "It usually reads low, and it failed its check on films. For about 55 bulk oxide glasses at room temperature, it gave a median 0.8 of the measured value, and 0.65 to 1.1 for eight in ten. About a quarter of those were measured as diffusivities, which we multiplied by our own heat capacities. For 19 oxide and nitride films the median was 0.8 too, but that range was 0.5 to 1.6, and it predicted the changes between one laboratory's films no better than assuming none. In–Zn and In–Ga–Zn oxides read 0.45 to 0.75, and no oxide of Hf or Zr could be checked. Other temperatures are nearly unchecked, and the cold values can be much lower still, as Si₃N₄'s was at 100 K.", "at_300_k_w_per_m_k": 1.14, "along_x_y_and_z_at_300_k_w_per_m_k": [1.19, 1.11, 1.12], "by_temperature_w_per_m_k": {"100 K": 0.511, "150 K": 0.758, "200 K": 0.93, "250 K": 1.05, "300 K": 1.14, "400 K": 1.25, "500 K": 1.32, "600 K": 1.36}}, "dielectric_response": {"method": "Perturbation theory in r²SCAN+rVV10 by our DFT code, on a shifted 2×2×2 mesh, with the ions' part from the harmonic modes at Γ. One soft mode can dominate that part in a cell.", "known_error": "These weren't themselves checked against measurements. In 356 oxide cells both constants were a median 2% above those of a method in VASP, whose static constant erred by about 25% against measured oxides. That one was 1.6 to 1.8 times too high for five of nine films with much La or Zr, and only 0.4 to 0.6 of the four highest measured constants, those of Nb₂O₅, SrTa₂O₆, LaLuO₃ and a bismuth borate.", "electronic_dielectric_constant": 2.89, "static_dielectric_constant": 8.89, "mean_born_charges_e": {"Mg": 2.06, "N": -2.13, "O": -1.82, "Si": 3.08}}, "run_times": ["r²SCAN+rVV10 relaxation, perturbation theory with a field and Allen–Feldman sums in our DFT code (103 atoms): 442 s on 16 vCPUs (AMD EPYC)."]}